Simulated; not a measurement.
{"formula": "Rh5PdGa4", "space_group": "P4/mmm", "property": "electric field gradients and quadrupole couplings", "method": {"name": "r²SCAN", "program": "our DFT code", "known_error": "In our tests on 74 crystals, 83 quadrupole couplings of various elements lay typically 10% from the measured ones, and within 25% four times in five, though small ones can be far off."}, "notes": ["The gradients are for atoms at rest. Vzz is the tensor's principal value of largest size. A coupling is the size of eQVzz/h, for the isotope's tabulated quadrupole moment Q (Stone, IAEA, INDC(NDS)-0833, 2021). A site's number counts its element's sites in the structure's order.", "The gradient at Pd is what is left of large parts that cancel. In our repeats of gradients over 0.3 × 10²¹ V/m² that passed our other checks, our DFT code's and VASP's sizes differed by over a quarter at 3 of 36 sites of Pd and 12 of 55 of Pt."], "caution": "Some of these results are doubtful; see the notes after them.", "values": {"sites": {"Rh1": {"Vzz_1e21_V_per_m2": 0.04}, "Rh2": {"Vzz_1e21_V_per_m2": 0.51, "asymmetry": 0.0}, "Rh3": {"Vzz_1e21_V_per_m2": -0.28, "asymmetry": 0.0}, "Pd": {"Vzz_1e21_V_per_m2": -0.65, "asymmetry": 0.0, "isotope": "105Pd", "quadrupole_coupling_size_MHz": 10.4, "highest_NQR_line_MHz": 3.11}, "Ga1": {"Vzz_1e21_V_per_m2": 0.0}, "Ga2": {"Vzz_1e21_V_per_m2": 0.59, "asymmetry": 0.0, "Vzz_axis": "along c", "isotope": "69Ga", "quadrupole_coupling_size_MHz": 2.45, "highest_NQR_line_MHz": 1.23}}}, "structure": {"cell": {"a": 2.973, "c": 15.579}, "sites": [["Rh", "1a", 0, 0, 0], ["Rh", "2g", 0, 0, 0.1917], ["Rh", "2g", 0, 0, 0.3821], ["Pd", "1d", 0.5, 0.5, 0.5], ["Ga", "2h", 0.5, 0.5, 0.0981], ["Ga", "2h", 0.5, 0.5, 0.2955]], "relaxed_in": "r²SCAN", "starting_structure": "a calculated one from the Alexandria database"}, "ground_state": {"method": "r²SCAN", "program": "our DFT code", "energy_above_hull_meV_per_atom": 35, "magnetic_order": "none"}, "notes_on_the_results": {"notes": ["By Löwdin's projections, Ga2's p orbital along the axis of Vzz holds 0.74 electrons, and the two across it 0.71 each on average. These counts move charge from anions to cations, so they compare only between sites with like neighbours, and to about 0.03 electron. In our tests an imbalance of under 0.2 electron followed the gradient poorly.", "At Ga1, Vzz is under 0.005 in size, and is counted as zero.", "At Rh1, Rh2, Rh3 and Pd, a coarser mesh of k-points may change the gradient by up to a quarter, or by 0.04 × 10²¹ V/m² where it is small.", "At Rh1 the asymmetry comes out as 0.00. Only Vzz is given as a value, and it shows only that the gradient is near zero, since in a metal so small a one may be mostly the k-mesh's noise."]}, "run_times": {"this_property": ["Our DFT code, r²SCAN single point with electric field gradients (10 atoms, 2,904 k-points): 19 s on 16 vCPUs (AMD EPYC).", "Our DFT code, r²SCAN single point with electric field gradients (10 atoms, 1,350 k-points): 35 s on 4 vCPUs (AMD EPYC).", "Our DFT code, r²SCAN single point (10 atoms, 676 k-points): 28 s on 4 vCPUs (AMD EPYC).", "Together these used 9.3 vCPU-minutes."]}}